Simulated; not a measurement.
{"formula": "YSc2Au", "space_group": "Immm", "property": "optical response and colour of a metal", "method": {"name": "r²SCAN", "program": "dft", "known_error": "In our tests on 21 metals, its reflectance near 633 nm missed the measured one by 4 percentage points in the median, but by 19 to 28 in copper, TiN and AuAl₂, and in an earlier test by 38 in VN."}, "notes": ["The spectrum is that of independent particles, without local fields or spin–orbit coupling. The free electrons' damping isn't calculated, but taken as 0.1 eV. The transitions between bands are smeared by 0.1 eV, and their lifetimes, which would smooth peaks and dips, are left out.", "A reflectance is a flat surface's at normal incidence, and the colour is that of its mirror reflection in daylight. They and ε are means over polarisations. The film is free-standing and has that mean ε, and the sunlight is AM1.5G. The sphere is far smaller than the wavelength, and a value for a range is a mean over photon energy. The dip is the lowest clear local minimum from 390 to 750 nm, and its place is only rough.", "r²SCAN puts the filled d bands of Au too high, so any transitions from them begin too low, in a true metal by some tenths of an eV.", "The lowest plasmon is taken as the first energy at which ε₁ rises through zero with an ε₂ under 2, or under 5 if that zero is sharp. The strongest peak of energy loss can lie far higher. Over 8 eV ε₁ often grazes zero, so the plasmon can be many eV wide, and another zero could have counted. Its energy hasn't been tested against measurement."], "values": {"unscreened_plasma_energy_of_free_electrons_eV": 3.46, "least_unscreened_plasma_energy_over_polarisations_eV": 2.92, "polarisation_of_plasmon_and_onset": "along a", "lowest_plasmon_eV": 12.35, "interband_onset_eV": null, "reflectance_percent": {"450 nm": 48, "550 nm": 55, "633 nm": 50, "650 nm": 50}, "permittivity_at_633_nm": {"ε1": -1.4, "ε2": 14}, "dip_in_reflectance": {"wavelength_nm": 630, "reflectance_percent": 50}, "interband_ε2": {"0.5 eV": 71, "0.75 eV": 47, "1 eV": 27, "1.25 eV": 21, "1.5 eV": 19, "2 eV": 15, "3 eV": 7.3, "5 eV": 4.5}, "plasmonic_quality_−ε1/ε2_at_633_nm": 0.1, "colour_CIELAB": {"L*": 78, "a*": -4, "b*": 6, "C*": 7}, "sunlight_absorbed_by_an_opaque_piece_percent": 42, "daylight_through_a_10_nm_film_percent": 32, "width_of_hyperbolic_range_eV": 0.0, "absorption_of_a_small_sphere_in_water_um2_per_um3": {"400 to 700 nm": 26, "700 to 1350 nm": 7.0}, "mean_interband_ε2_from_800_to_2500_nm": 34}, "structure": {"cell": {"a": 3.516, "b": 5.076, "c": 10.798}, "sites": [["Y", "2a", 0, 0, 0], ["Sc", "4j", 0.5, 0, 0.2903], ["Au", "2c", 0.5, 0.5, 0]], "relaxed_in": "r²SCAN", "starting_structure": "a calculated one from the Alexandria database"}, "ground_state": {"method": "r²SCAN", "program": "dft", "energy_above_hull_meV_per_atom": 106, "magnetic_order": "none"}, "notes_on_the_results": {"notes": ["The free electrons' plasma energy is 3.46 eV (4.1 along a, 2.9 along b and 3.2 along c). The plasmon is given for light polarised along a, where the crystal conducts best. That polarisation's ε₁ first rises through zero at 1.87 eV, but with an ε₂ of 12 that is too damped to count as a plasmon. The lowest zero that is sharp, or has little loss, is the plasmon at 12.35 eV.", "Up to 8 eV, the mean ε₂ of the transitions between bands has a local peak of 8.3 at 6.4 eV. For light polarised along a, the ε₂ of the transitions between bands is already over 1 at 0.3 eV, the lowest energy that is looked at, so no onset is given. A clear window, in which it stays under 1 just above the plasmon, is looked for only where the plasmon lies under 5 eV.", "At 633 nm, by axis, ε is 0.41 + 13i along a, −3.6 + 14i along b and −1.1 + 15i along c. Depending on the polarisation, it reflects 46% along a, 54% along b and 50% along c, a contrast of 8 points.", "Between 0.5 and 5 eV, a small sphere of it in water absorbs with its most prominent peak at 4.68 eV, where its cross-section for each volume is 69 μm² per μm³ and ε is −0.33 + 4.3i for the polarisation that absorbs most. The sphere's plasmon needs ε₁ near −3.5 and a small ε₂.", "From 3.07 eV to 3.63 eV, ε₁ is negative for one polarisation and positive for another, and that is the widest of several such stretches. But to count as hyperbolic it has to be larger in size than ε₂ in both, and no such range is 0.05 eV wide. Within that stretch it comes nearest at 3.22 eV, where ε is 1.2 + 6.6i along a, −1.5 + 8.5i along b and −0.98 + 5.5i along c."]}, "run_times": {"this_property": ["r²SCAN single point with independent-particle optics (4 atoms, 576 k-points, 70 bands, k·p interpolation between the k-points): 75 s on 4 vCPUs (Intel Xeon)."]}}